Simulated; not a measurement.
{"property": "capture of carriers at a defect's level", "host": "wurtzite AlN", "formula": "AlN", "space_group": "P6_3mc", "defect": "C on a site of N next to a vacancy of Al", "symbol": "C_N–v_Al", "level": "(0/-1)", "method": "Every value is calculated by DFT, and not measured, in our plane-wave PAW DFT code. Each is under its method's name: the screened hybrid HSE06; DD-r²SCAN, which is r²SCAN with a share of 1/ε∞ = 0.236 of unscreened exact exchange; the middle-range hybrid HISS; or plain r²SCAN, whose gap is too narrow. The cell has 160 sites, on r²SCAN's lattice, with one mean-value k-point and smooth cutoffs centred on 480 eV (HSE06 and HISS) and 510 eV (DD-r²SCAN and r²SCAN). Each charge's start came from a search of many sites, shapes and spins in r²SCAN and HSE06, on an earlier build. HSE06 relaxed those starts. To find two states that a downhill path joins, one charge's structure is then given the other charge and relaxed. Each method relaxed both states at those spins, and followed each along the line through the minima, with closed shells kept unpolarised. Lower electronic states were searched for at both minima's structures, and not at the other points. The points take a looser SCF tolerance than the default, which moved a test's energy by under 0.2 meV. Where the carrier leaves its orbital on the defect, the difference of the two curves is extended as a straight line. Levels have Kumagai and Oba's correction (Phys. Rev. B 89, 195205), and count from that method's own band edges. The ions beyond the cell are added, as a second vibration that a point charge displaces, to the relaxation energies, Huang–Rhys factors, light, barriers and cross-sections. Cross-sections follow Alkauskas, Yan and Van de Walle (Phys. Rev. B 90, 075202), on each method's anharmonic curves. All take HSE06's electron–phonon coupling with the bands within 26 meV of the edge, uncorrected for the cell's charge, and a point charge's Sommerfeld factor at HSE06's harmonic mean mass. That analysis is by our own code. There is no spin–orbit coupling, dispersion term, vibrational entropy or narrowing of the gap by vibrations.", "lab_check": {"result": "This kind missed most of the marks that were set before it was compared with measurements. Only its levels passed. The figures are HSE06's, mostly for Si, Ge and GaN, and no gate oxide or silicon nitride was checked.", "levels": "Passed in HSE06 and DD-r²SCAN, and missed in the other two. 55 of 57 were found, and missed by 0.13 eV on average (10% of the gap), and by up to 0.67. DD-r²SCAN's missed by 0.13, HISS's by 0.18 and r²SCAN's by 0.28. Differences within a host missed by 0.14 eV, which is 90% of their mean size, though those over 0.2 eV had the right sign in 93% of pairs. The only three in oxides (Ga₂O₃ and ZnO) were all about 0.4 eV too shallow (34 to 71% of their depth). HSE06's gaps of GaN and AlN are 8% too narrow, and the other hybrids' 5 to 16% too wide. Oxides' gaps may be further off.", "relaxation_energies": "Missed. 20 were too large by 0.17 eV on average (53% of the measured mean), as an offset and not a factor, and the other hybrids' were larger still. In GaN about 0.07 eV of that comes from how the measured ones are defined. Changes within a host were good to 28%, and those over 0.1 eV had the right sign in 96% of pairs. Ten phonon energies were 37% too low, largely as they leave out the ions beyond the cell.", "light": "Missed. All 16 energies were too low, by 0.45 eV on average (17%; DD-r²SCAN's missed by 12% and HISS's by 11%) and by up to 1.3 in ZnO, though changes over 0.2 eV within a host all had the right sign. Ten widths in GaN were within 11% on average, but their order was unreliable.", "cross_sections": "Missed badly. 30 of 44 got a value. The 16 that release under three times their relaxation energy were off by a median factor of 10, and by up to 10⁵. The other 14 were off by a median factor of about 6,000, and by up to 10¹⁰ or more, nearly all too low, as were all 7 at attractive centres.", "barriers": "Missed. The cross-sections' own had a value for only 11, which missed by 0.02 eV on average, or as much as their size. Of the 16 classical barriers on the curves, 8 were under 0.1 eV, and the rest were 0.12 to 2.3 eV. So a high barrier or a small cross-section here doesn't show that the real capture is slow."}, "known_error": "A random sample, of 69 levels of 25 defects, was repeated in HSE06 in a cell about twice as large, at one k-point. In gaps over 2 eV the levels moved by 0.3% of the gap on average, the relaxation energies by 1.5% of their mean and the barriers by 5% of theirs. In narrower gaps those were 1.3%, 7% and 27%, the last mostly in a few cases. Cross-sections typically moved under twofold, but at worst by over 10⁵ (in Ge). By the later, fuller set of those repeats, about one in nine distances between the minima, and one in seven Huang–Rhys factors, moved by 10% or more. Searching 26 crossings in all coordinates changed their barriers by about 20% of their mean, and lowered 5 by over 0.1 eV. In a small cell, VASP's HSE06 repeated 172 sums of the two relaxation energies to 0.3% of their mean in the wider gaps, and to 0.5% in the narrower. In one more it ended in another electronic state, and was 55% higher. A barrier that rests on an extended curve is rough. Searching 61 defects again, with three times the random moves, found a lower state at 7 of their 183 stable charges (4%).", "definitions": "Q is the mass-weighted distance along the straight line from the higher charge's minimum (x = 0) to the lower's (x = 1). A charge's relaxation energy is its energy at the other's structure above its own minimum. Its phonon energy is from the cell's curvature along Q about that minimum, and its Huang–Rhys factor counts the phonons in its relaxation. A barrier on the curves is the least classical energy at which the two states meet, with the carrier at its band's edge. Tunnelling or a crossing off the line can make a real activation energy far lower, and a repulsive centre's field adds to it. Marcus's is (released − λ)²/4λ, for the mean relaxation energy λ, where the two are within twofold. A capture is inverted if it releases more than the final charge's relaxation energy. Light's energies are vertical ones, between the level and that band's edge. They're given where they lie in the gap and both charges keep the carrier on the defect, and don't show that it glows. A width is at half height, for a Gaussian. It takes one vibration along the line for all those in the cell, and so is narrower than they would give wherever soft and stiff ones both take part. A cross-section is for direct capture by many phonons alone, into one final structure, and is the coefficient over √(3kT/m), with the density-of-states mass. It leaves out capture through excited or hydrogen-like states, other vibrations, Auger capture and light, so a real one can be far larger. The carrier is taken to be in its band, though many oxides trap holes by themselves. A host's atom between the sites, with an empty site beside it, has sometimes just swung aside by about 1 Å, with its bonds whole. A small v is a vacancy.", "notes_with_values_in_HSE06_unless_they_name_another_method": ["Some of these results are doubtful; see the notes after them."], "band_gap_eV": {"HSE06": 5.59, "DD-r²SCAN": 6.65, "HISS": 6.62, "r²SCAN": 4.91}, "level_above_valence_band_eV": {"HSE06": 0.59, "DD-r²SCAN": 0.71, "HISS": 0.35, "r²SCAN": 0.51}, "distance_between_the_minima_u½Å": {"HSE06": 0.98, "DD-r²SCAN": 1.01, "HISS": 1.06, "r²SCAN": 0.69}, "longest_move_of_an_atom_Å": {"HSE06": 0.08, "DD-r²SCAN": 0.08, "HISS": 0.09, "r²SCAN": 0.06}, "part_of_each_relaxation_energy_from_ions_beyond_the_cell_eV": 0.2, "states": [{"charge": 0, "net_spin_μB": 0, "structure_in_HSE06": "One C lies on a 4-fold site of N, with 3 Al at 1.96 Å. A 4-fold site of Al is empty, 2.05 Å from the C.", "relaxation_energy_eV": {"HSE06": 0.45, "DD-r²SCAN": 0.47, "HISS": 0.48, "r²SCAN": 0.36}, "phonon_energy_meV": {"HSE06": 46, "DD-r²SCAN": 47, "HISS": 45, "r²SCAN": 53}, "Huang_Rhys_factor": {"HSE06": 7.1, "DD-r²SCAN": 7.6, "HISS": 8.0, "r²SCAN": 4.8}}, {"charge": -1, "net_spin_μB": 1, "structure_in_HSE06": "One C lies on a 4-fold site of N, with 3 Al at 1.93 to 1.94 Å. A 4-fold site of Al is empty, 2.06 Å from the C.", "relaxation_energy_eV": {"HSE06": 0.47, "DD-r²SCAN": 0.57, "HISS": 0.66, "r²SCAN": 0.36}, "phonon_energy_meV": {"HSE06": 55, "DD-r²SCAN": 60, "HISS": 61, "r²SCAN": 56}, "Huang_Rhys_factor": {"HSE06": 6.7, "DD-r²SCAN": 7.9, "HISS": 9.4, "r²SCAN": 4.6}}], "electron_capture": {"reaction": "C_N–v_Al(0) + e⁻ → C_N–v_Al(-1)", "centre": "neutral", "energy_released_eV": {"HSE06": 5.0, "DD-r²SCAN": 5.94, "HISS": 6.26, "r²SCAN": 4.4}, "barrier_rests_on_an_extended_curve_in": "r²SCAN", "barrier_on_the_curves_eV": {"HSE06": "not found, as the level stops moving", "DD-r²SCAN": "not found, as the level stops moving", "HISS": "not found, as the level stops moving", "r²SCAN": "over 2.5"}, "Marcus's_barrier_eV": {"HSE06": "over 2.5", "DD-r²SCAN": "over 2.5", "HISS": "over 2.5", "r²SCAN": "over 2.5"}, "emitted_light_eV": {"HSE06": 4.53, "DD-r²SCAN": 5.37, "HISS": 5.6, "r²SCAN": 4.04}, "its_width_at_0_K_eV": {"HSE06": 0.41, "HISS": 0.52, "r²SCAN": 0.41}, "absorbed_light_that_frees_the_carrier_eV": {"HSE06": 5.45, "DD-r²SCAN": 6.42, "r²SCAN": 4.76}, "direct_multiphonon_cross_section_at_300_K_cm²": {"r²SCAN": "under 1e-24"}, "in_HSE06": {"coupling_eV_per_u½Å": 0.0057, "coupling_taken_at": "C_N–v_Al(0)", "Sommerfeld_factor_at_300_K": 1.0}}, "hole_capture": {"reaction": "C_N–v_Al(-1) + h⁺ → C_N–v_Al(0)", "centre": "attractive", "energy_released_eV": {"HSE06": 0.59, "DD-r²SCAN": 0.71, "HISS": 0.35, "r²SCAN": 0.51}, "barrier_on_the_curves_eV": {"HSE06": 0.01, "DD-r²SCAN": 0.04, "HISS": 0.01, "r²SCAN": 0.02}, "Marcus's_barrier_eV": {"HSE06": 0.01, "DD-r²SCAN": 0.02, "HISS": 0.02, "r²SCAN": 0.02}, "emitted_light_eV": {"HSE06": 0.15, "DD-r²SCAN": 0.23, "r²SCAN": 0.15}, "absorbed_light_that_frees_the_carrier_eV": {"HSE06": 1.06, "DD-r²SCAN": 1.27, "HISS": 1.02, "r²SCAN": 0.87}, "doubts_on_the_cross_section": "An attractive centre often captures much faster through its hydrogen-like states.", "direct_multiphonon_cross_section_at_300_K_cm²": {"HSE06": 4.3e-15, "DD-r²SCAN": 3.1e-15, "HISS": 5e-15, "r²SCAN": 2.2e-15}, "its_range_among_the_hybrids_in_decades": 0.2, "in_HSE06": {"coupling_eV_per_u½Å": 0.0098, "coupling_taken_at": "C_N–v_Al(0)", "Sommerfeld_factor_at_300_K": 16.0, "coefficient_at_300_K_cm³_per_s": 3.9e-08, "cross_section_cm²": {"150 K": 8.3e-15, "450 K": 2.9e-15}, "its_activation_energy_near_300_K_eV": -0.02}}, "agreement_between_methods": {"the_level_lies": {"in the gap's lower half": "HSE06, DD-r²SCAN, HISS and r²SCAN"}, "the_electron's_capture_is": {"inverted": "HSE06, DD-r²SCAN, HISS and r²SCAN"}, "the_hole's_capture_is": {"inverted": "HSE06, DD-r²SCAN and r²SCAN", "not inverted": "HISS"}, "range_of_λ_among_the_hybrids_as_percent_of_its_mean": 22}, "atoms_in_HSE06": {"orbital_that_takes_the_carrier": "By Löwdin's projections at x = 0.5 and one k-point, which can make like atoms differ, it has 33% on N3 (mostly p), 20% on N2 (mostly p) and 17% on N1 (mostly p), and 3% on the half of the atoms that is furthest from the defect.", "bonds_and_near_distances_that_change_most_Å_from_0_to_-1": ["N3–C1 3.317 → 3.403", "N2–Al9 1.853 → 1.803", "Al7–N1 1.848 → 1.801", "Al5–N2 1.874 → 1.832", "Al4–N1 1.870 → 1.829", "N1–N3 3.412 → 3.450", "N2–C1 3.314 → 3.276", "Al8–N1 1.848 → 1.811", "Al6–N2 1.848 → 1.813"], "shortest_distances_between_a_vacancy's_neighbours_Å": ["N–C 3.30 → 3.28 (3.07 in the perfect crystal)", "N–C 3.31 → 3.28 (3.07 in the perfect crystal)", "N–C 3.32 → 3.40 (3.07 in the perfect crystal)", "N–N 3.41 → 3.39 (3.11 in the perfect crystal)", "N–N 3.41 → 3.45 (3.11 in the perfect crystal)", "N–N 3.43 → 3.44 (3.11 in the perfect crystal)"], "columns": "atom | place at x = 0, in Å from the defect's middle | move to x = 1, in Å | moments at x = 0 and 1, in μB | Bader charges likewise", "nearest_atoms": ["C1 | 0.00 0.00 1.02 | -0.01 0.00 0.01 | 0.00 -0.02 | -1.72 -1.81", "Al1 | 0.00 -1.91 1.43 | 0.00 0.01 -0.02 | 0.00 0.00 | 2.46 2.46", "Al2 | -1.65 0.96 1.43 | 0.01 -0.01 -0.02 | 0.00 0.00 | 2.46 2.46", "Al3 | 1.65 0.96 1.43 | -0.02 -0.01 0.01 | 0.00 0.00 | 2.46 2.46", "N1 | 0.00 -1.96 -1.63 | 0.02 0.01 0.03 | 0.00 0.03 | -2.02 -2.34", "N2 | -1.71 0.99 -1.64 | 0.04 0.00 0.04 | 0.00 0.07 | -1.99 -2.32", "N3 | 1.72 0.99 -1.64 | 0.05 0.04 -0.04 | 0.00 0.70 | -1.98 -1.78", "Al4 | 0.00 -1.78 -3.49 | 0.00 0.00 0.07 | 0.00 0.00 | 2.48 2.48", "Al5 | -1.54 0.89 -3.50 | 0.01 0.00 0.07 | 0.00 0.00 | 2.48 2.48", "Al6 | -3.12 -0.03 -1.01 | 0.04 0.04 -0.02 | 0.00 0.00 | 2.48 2.48", "Al7 | 1.58 -2.70 -1.01 | -0.03 -0.01 -0.01 | 0.00 0.00 | 2.48 2.48", "Al8 | -1.58 -2.70 -1.01 | 0.04 0.02 -0.02 | 0.00 0.00 | 2.48 2.48", "Al9 | -1.55 2.73 -1.01 | -0.02 -0.03 -0.01 | 0.00 0.00 | 2.48 2.48"]}, "curves_in_HSE06": {"columns": "x | Q in u½Å | the cell's energy in eV above its own minimum, of C_N–v_Al(0) | of C_N–v_Al(-1). Brackets mark a point that the curve leaves out, as one charge's electrons are changing their state there or before it, and a dash one that wasn't obtained.", "points": ["-3.30 | -3.24 | 2.634 | –", "-2.43 | -2.39 | 1.403 | (2.117)", "-1.58 | -1.55 | 0.597 | (1.087)", "-0.76 | -0.74 | 0.138 | (0.500)", "0.00 | 0.00 | 0.000 | 0.269", "0.25 | 0.25 | 0.015 | 0.170", "0.50 | 0.49 | 0.061 | 0.081", "0.75 | 0.74 | 0.138 | 0.021", "1.00 | 0.98 | 0.246 | 0.000", "1.65 | 1.62 | 0.674 | 0.153", "2.28 | 2.23 | 1.300 | 0.611", "2.91 | 2.86 | 2.166 | 1.407", "3.57 | 3.51 | (3.351) | 2.607"]}, "host_crystal": {"primitive_cell_Å": ["3.1071 0.0000 0.0000", "-1.5536 2.6908 0.0000", "0.0000 0.0000 4.9789"], "supercell_matrix": [[-4, 0, 0], [1, -2, 2], [2, 5, 0]], "nearest_image_Å": 12.4, "means_over_directions_in_r²SCAN": {"optical_permittivity": 4.24, "static_permittivity": 8.23, "mean_longitudinal_optical_phonon_meV": 113}, "masses_of_one_band_and_valley_in_HSE06": {"electron": {"density_of_states": 0.3, "harmonic_mean": 0.3}, "hole": {"density_of_states": 1.6, "harmonic_mean": 0.64}}}, "notes_on_the_results": {"notes_with_values_in_HSE06_unless_they_name_another_method": ["This C_N–v_Al(0) lies 2.16 eV above the lowest that was found at that charge, and so is metastable. The level between the two charges' lowest states is at 2.75 eV from the valence band's edge.", "C_N–v_Al(0) is never the lowest charge (a negative U), by at least 0.12 eV: +2 and -2 are equal at 2.63 eV from the valence band's edge.", "The search for starts, in HSE06 or r²SCAN, met a state well under its own lowest C_N–v_Al(0), at this charge or another, in which the host had rearranged further or another defect had formed. That state wasn't taken as a start.", "At its own structure C_N–v_Al(0) has a lower electronic state than the one whose values are given: by 1.29 eV in HSE06 (net spin 2 μB), 1.67 eV in DD-r²SCAN (net spin 2 μB), 1.93 eV in HISS (net spin 2 μB) and 0.84 eV in r²SCAN (net spin 2 μB).", "At the other charge's structure C_N–v_Al(0) has a lower electronic state than the one whose values are given: by 1.18 eV in HSE06 (net spin 2 μB), 1.56 eV in DD-r²SCAN (net spin 2 μB), 1.75 eV in HISS (net spin 2 μB) and 0.80 eV in r²SCAN (net spin 2 μB).", "C_N–v_Al(-1) is never the lowest charge (a negative U), by at least 0.24 eV: +2 and -2 are equal at 2.63 eV from the valence band's edge.", "In HSE06, DD-r²SCAN and HISS the level stops moving along the line before it reaches the conduction band. An excited state, which an extended curve may follow, or other motions could still take it there, so this doesn't show that electrons are captured slowly.", "In DD-r²SCAN the curves leave out one or more points at or between the minima, from where the energy or slope breaks from their trend, so barriers beyond that are less sure."]}, "run_times": ["HSE06 relaxation and search for lower electronic states in our DFT code, 4 runs (159 atoms): 17 to 59 s each on one H100.", "HSE06 in our DFT code: both charges' relaxations, the points of both curves, and the searches for lower electronic states (159 atoms): 209 s on one H100.", "HSE06 relaxation of the perfect supercell, and band edges in the primitive cell, in our DFT code (160 atoms): 16 s on one H200.", "HSE06 electron–phonon couplings with the band edges in our DFT code (159 atoms): 43 s on one H100.", "DD-r²SCAN in our DFT code: both charges' relaxations, the points of both curves, and the searches for lower electronic states (159 atoms): 414 s on one H100.", "DD-r²SCAN relaxation of the perfect supercell, and band edges in the primitive cell, in our DFT code (160 atoms): 17 s on one H200.", "HISS in our DFT code: both charges' relaxations, the points of both curves, and the searches for lower electronic states (159 atoms): 368 s on one H100.", "HISS relaxation of the perfect supercell, and band edges in the primitive cell, in our DFT code (160 atoms): 34 s on one H200.", "r²SCAN in our DFT code: both charges' relaxations, the points of both curves, and the searches for lower electronic states (159 atoms): 1,072 s on 32 vCPUs (AMD EPYC 9755).", "r²SCAN relaxation of the perfect supercell, and band edges in the primitive cell, in our DFT code (160 atoms): 12 s on one H200."]}